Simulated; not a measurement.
{"formula": "Mg3Rh2Pd", "space_group": "Cmmm", "property": "Bader charges", "method": {"name": "r²SCAN, with Bader's analysis of the density", "program": "our DFT code", "known_error": "In our tests on over 100 crystals, our DFT code's and VASP's mean charges of an element differed by 0.01 e in the median, and by about 0.3 e at most, in perchlorates, where our DFT code's match a calculation with all the electrons."}, "notes": ["A Bader charge is not an oxidation state: in a salt it's usually smaller, and in an alloy it also counts how the atoms share the space.", "Our own script averages the atoms' charges, and gives any maximum of the density on a bond between two like atoms of a non-metal or metalloid to those atoms.", "Electrons between the atoms, as in an electride, count as an atom's unless the density has a maximum there."], "values": {"mean_charges_e": {"Mg": 1.58, "Rh": -1.67, "Pd": -1.42}, "mean_basin_volumes_Å3": {"Mg": 5.2, "Rh": 25.1, "Pd": 24.0}}, "structure": {"cell": {"a": 4.371, "b": 13.115, "c": 3.138}, "sites": [["Mg", "2a", 0, 0, 0], ["Mg", "4i", 0, 0.3303, 0], ["Rh", "4j", 0, 0.165, 0.5], ["Pd", "2c", 0.5, 0, 0.5]], "relaxed_in": "r²SCAN", "starting_structure": "a calculated one from the Alexandria database"}, "ground_state": {"method": "r²SCAN", "program": "our DFT code", "energy_above_hull_meV_per_atom": 0, "magnetic_order": "none"}, "run_times": {"this_property": ["Our DFT code, r²SCAN single point with Bader charges (6 atoms, 972 k-points): 18 s on 4 vCPUs (AMD EPYC)."]}}